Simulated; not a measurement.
{"formula": "SrIn2O4", "space_group": "Pnma", "property": "point defect", "of": {"defect": "In on Sr's site"}, "method": {"name": "DD-RSH-CAM supercell at one k-point, with the atoms relaxed from where r²SCAN left them after a search in PBEsol, and corrected for its size, with r²SCAN's changes of energy in a larger supercell of 168 atoms", "program": "VASP 6.6.1, with our DFT code for the band gap and the permittivities, and pydefect 0.10.1 for the correction", "known_error": "This sort of defect wasn't checked systematically, but donors' levels deeper than 0.1 eV were 0.4 eV from measured ones on average, and anion vacancies' 0.2 eV; those tests had no larger supercell and no relaxation in the hybrid."}, "notes": ["Charges from +1 to −1 were calculated, in a supercell of 84 atoms whose images lie 9.8 Å apart. There, at one mean-value k-point, away from Γ, VASP relaxed 20 defect structures with PBEsol, and then, with r²SCAN, the best at each charge that the defect held. A relaxation stops, often at its first step in the second functional, once it is predicted to gain under 4 meV more in the first or 8 meV in the second, and that gain is counted. One that runs out of steps may have up to 50 meV left. The size correction (after Kumagai and Oba) uses a static permittivity of 12.5 to 14.5 by axis.", "Only the nearest neighbours are listed, so longer bonds may be left out.", "The remaining notes are on the crystal's structure and ground state.", "The gap in r²SCAN is typically 20 to 30% too narrow, by our tests."], "caution": "Some of these results are doubtful; see the notes after them.", "values": {"host_band_gap_eV": 4.59, "stable_charges": [1, 0, -1], "further_charges_may_be_stable": true, "transition_levels": [{"charges": "+1/0", "above_valence_band_eV": 3.79, "below_conduction_band_eV": 0.81}, {"charges": "0/-1", "above_valence_band_eV": 3.95, "below_conduction_band_eV": 0.65}], "capture_of_a_carrier": {"charge_before": 0, "captures": "hole", "zero_phonon_line_eV": 3.79, "relaxation_energy_eV": 0.99, "mean_phonon_energy_meV": 55, "huang_rhys_factor": 17.9, "classical_barrier_to_nonradiative_capture_eV": 1.97, "emission_peak_if_radiative_eV": 2.8, "emission_width_at_300_K_eV": 0.62}}, "structure": {"cell": {"a": 9.85, "b": 3.276, "c": 11.531}, "sites": [["Sr", "4c", 0.2442, 0.25, 0.1526], ["In", "4c", 0.0695, 0.25, 0.3887], ["In", "4c", 0.0812, 0.25, 0.8939], ["O", "4c", 0.0805, 0.25, 0.5745], ["O", "4c", 0.2933, 0.25, 0.8334], ["O", "4c", 0.3792, 0.25, 0.5211], ["O", "4c", 0.4773, 0.25, 0.2828]], "relaxed_in": "r²SCAN", "starting_structure": "a measured one from the Crystallography Open Database"}, "ground_state": {"method": "r²SCAN", "program": "our DFT code", "energy_above_hull_meV_per_atom": 0, "magnetic_order": "none"}, "notes_on_the_results": {"notes": ["VASP then relaxed the perfect cell and four of the defect's structures in DD-RSH-CAM, on the same lattice. The perfect cell's atoms moved by up to 0.03 Å, which gained 0.12 eV, and the defect's structures were given the same moves beforehand. The valence-band top is the perfect cell's highest level, moved by r²SCAN's step from its k-point to the true top. The gap of 4.59 eV is DD-RSH-CAM's by our DFT code on r²SCAN's structure, plus the 0.03 eV by which relaxing widened it at the cell's k-point. DD-RSH-CAM's share of exact exchange falls from 100% at short range to 24% at long range, which is the inverse of the crystal's electronic permittivity, and is half way between at 0.3 Å.", "With r²SCAN, VASP also relaxed the states that are stable or nearly so in a larger supercell, of 168 atoms whose images lie 13.9 Å apart, and corrected them likewise. That changed their energies by −0.01 eV at +1, −0.02 eV at 0 and 0.00 eV at −1. DD-RSH-CAM wasn't run in that cell, and its energies at those charges are given the same changes.", "As the Fermi level rises through the gap, the defect's charge goes from +1 to 0, then −1. (+1/0) lies 3.79 eV above the valence-band top and 0.81 eV below the conduction-band bottom. (0/−1) lies 3.95 eV above the valence-band top and 0.65 eV below the conduction-band bottom.", "Counting from the valence-band top, the study from r²SCAN's energies, in HSE06's gap of 3.5 eV, has (+1/0) at 2.72 eV. That puts (+1/0) 0.74 eV below HSE06's conduction-band bottom. That study's energy at a charge of 0 isn't plain r²SCAN's, whose self-interaction tends to spread a carrier. The trapped electron's energy is taken from its orbital, as calculated in the same structure without that carrier. Not all of that study's levels are settled.", "At a charge of +1, it has 7 O at 2.20 to 2.85 Å, where Sr had 8 O at 2.54 to 2.75 Å (of which 1 O is now 3.21 Å away), and lies 0.3 Å off the site. At a charge of 0, with one unpaired electron and 45% of the atoms' spin on one In, it has 4 O at 2.27 Å, where Sr had 8 O at 2.54 to 2.75 Å (of which 4 O are now 3.06 to 3.22 Å away), and lies 0.5 Å off the site. At a charge of −1, it has 6 O at 2.49 to 3.03 Å, where Sr had 8 O at 2.54 to 2.75 Å (of which 2 O are now 3.05 Å away).", "The defect's own relaxation in DD-RSH-CAM gained 0.17 eV at +1, 0.05 eV at 0 and 0.04 eV at −1. With self-interaction taken out, the study in r²SCAN traps an electron 0.74 eV from the conduction-band bottom, at a charge of 0. Methods can differ by half an eV or more on such a carrier, even on one structure.", "At a charge of 0 the defect can capture a hole from the valence-band top, which frees 3.79 eV. The atoms then move, by 4.1 amu^½ Å in mass-weighted distance, and give 0.99 eV to phonons, so the emission peaks at 2.80 eV. Of that relaxation, 0.34 eV is the correction for the cell's size, mostly for the ions' polarisation beyond it. The motion and its forces are only those within the cell. By the forces that set off that motion, the phonons' mean energy is 55 meV, and so the Huang–Rhys factor is 18. That makes the band 0.55 eV wide at half its height in the cold, and 0.62 eV at 300 K. The two states' parabolas cross 2.0 eV up, which is the classical barrier to capture without light. Any error in DD-RSH-CAM's gap passes into these energies. Stiff modes rule the phonons' mean energy, so the Huang–Rhys factor is a lower bound. This hybrid's light wasn't checked against measurement.", "No starting structure put a second electron into the first one's distortion, so a state with two may lie lower than any here, which would deepen its level or add one.", "The charge 0 is stable by only 0.08 eV, which is within this method's error, so it may not be stable at all. In our tests on nine oxides of Zn, Cd or main-group metals, DD-RSH-CAM's gap was always wider than the measured one, by 0.7 eV on average. So this gap may be too wide, and levels may lie nearer one edge or both than is given."]}, "run_times": {"this_property": ["Our DFT code, r²SCAN DFPT permittivity and Born charges with their ground state (28 atoms, 48 k-points, further k-points of its own for the field's response): 88 s on 16 vCPUs (AMD EPYC).", "Our DFT code, RPA@r²SCAN dielectric matrix at one q-point with its ground state (28 atoms, 3 k-points, 1,552 empty bands, 150 eV screening cutoff): 34 s on 16 vCPUs (AMD EPYC).", "Our DFT code, DD-RSH-CAM single point (28 atoms, 24 k-points): 81 s on 16 vCPUs (AMD EPYC).", "Our DFT code, DD-RSH-CAM's screened stand-in single point with band energies (28 atoms, 24 k-points, bands at 7 k-points): 3.5 min on 16 vCPUs (AMD EPYC).", "Our DFT code, r²SCAN single point (28 atoms, 24 k-points): 14 s on 4 vCPUs (Intel Xeon 6975P-C).", "Our DFT code, HSE06 single point with band energies (28 atoms, 24 k-points, bands at 7 k-points): 2.5 min on 16 vCPUs (AMD EPYC).", "Our DFT code, r²SCAN single point with band energies (28 atoms, 81 k-points, bands at 4 k-points): 41 s on 4 vCPUs (Intel Xeon Platinum 8259CL).", "Our DFT code, r²SCAN DFPT Γ-point phonons, permittivity and Born charges with their ground state (28 atoms, 48 k-points, further k-points of its own for the field's response): 22 min on 4 vCPUs (Intel Xeon Platinum 8259CL).", "pydefect, finite-size charge corrections, 32 runs: 2 to 4 s each on 4 vCPUs, summing to 84 s.", "Its runs, timed or not, include those on the perfect crystal, and the semilocal search for the defect's structures."]}}